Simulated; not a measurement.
{"formula": "B2AsP", "space_group": "P-4m2", "property": "lattice thermal conductivity", "of": {"temperature_K": 600}, "method": {"name": "the phonons' Boltzmann equation with three-phonon, four-phonon and isotope scattering, and wave-like tunnelling between branches, on forces from r²SCAN", "program": "The DFT code, phono3py 4.13 and FourPhonon 1.3, with our own scripts for the force constants", "known_error": "In our test of r²SCAN near 300 K on 44 crystals that are bonded in three dimensions, it lay typically 13% above single crystals' measured values and 50% above polycrystals', and one in ten was off by a factor of 2."}, "notes": ["As and P are ordered here on sites with like surroundings, over which a real sample may mix them at random. The conductivity is the ordered model's. Scattering by disorder is left out, so the disordered alloy's may be several times lower, above all where it mixes unlike masses.", "The conductivity is a mean over directions, for the perfect lattice as it is at 0 K, whether or not that survives to this temperature.", "The force constants were fitted to the forces in 128 randomly displaced supercells, with Born charges found by perturbation theory with r²SCAN.", "The strongest bonds set the cubic forces' share, which says little of a loosely held atom.", "The carriers' medians are weighted by the heat that each mode carries, and that of the free path needn't be the product of the other two. These medians follow whichever modes still carry the heat, so more scattering can raise them.", "Branches are counted from the lowest at each wavevector.", "The phonons' mesh has 3,757 wavevectors, and a listed mode's share of the heat is that of all its equivalent wavevectors together. The modes nearest Γ also stand for the longer waves that the mesh misses, so their shares, and those of the lowest frequencies, depend on the mesh.", "The grains' walls are taken to scatter every phonon. The values by axis within one grain include tunnelling.", "Wavevectors q are in the reciprocal axes of the conventional cell.", "The remaining notes are on the crystal's structure and ground state.", "The gap in r²SCAN is typically 20 to 30% too narrow, by our tests."], "values": {"conductivity_W_per_m_K": 160, "conductivity_by_axis_W_per_m_K": {"a": 180, "b": 180, "c": 130}, "isotopically_pure_conductivity_W_per_m_K": 170, "conductivity_in_100_nm_grains_W_per_m_K": 52, "conductivity_by_axis_within_one_100_nm_grain_W_per_m_K": {"a": 59, "b": 59, "c": 36}, "frequency_below_which_heat_is_carried_in_100_nm_grains_cm-1": {"50%": 192, "90%": 317}, "percent_of_heat_by_the_lowest_three_branches_in_100_nm_grains": 76, "lattice_thermal_diffusivity_mm2_per_s": 57, "isochoric_heat_capacity_MJ_per_m3_K": 2.87, "heat_carriers": {"median_free_path_nm": 280, "median_speed_km_per_s": 4.6, "median_lifetime_ps": 61, "percent_of_heat_capacity_that_carries_half_the_heat": 3.0}, "frequency_below_which_heat_is_carried_cm-1": {"50%": 153, "90%": 245}, "percent_of_heat_by_frequency_cm-1": {"0 to 50": 8, "50 to 100": 10, "100 to 150": 31, "150 to 200": 29, "200 to 250": 13, "250 to 300": 4, "over 300": 5}, "percent_of_heat_by_branch": {"1": 34, "2": 32, "3": 24, "4": 7, "5": 2, "6": 1, "7 to 12": 0}, "modes_that_carry_the_most_heat": [{"branch": 1, "at": "q = (1/17, 0, 0)", "equivalent_wavevectors": 4, "frequency_cm-1": 32, "speed_km_per_s": 5.3, "lifetime_ps": 1300, "percent_of_heat": 3.8}, {"branch": 3, "at": "q = (0, 0, 1/13)", "equivalent_wavevectors": 2, "frequency_cm-1": 48, "speed_km_per_s": 8.6, "lifetime_ps": 540, "percent_of_heat": 1.9}, {"branch": 3, "at": "q = (1/17, 1/17, 0)", "equivalent_wavevectors": 4, "frequency_cm-1": 73, "speed_km_per_s": 8.5, "lifetime_ps": 230, "percent_of_heat": 1.4}, {"branch": 3, "at": "q = (2/17, 1/17, 1/13)", "equivalent_wavevectors": 16, "frequency_cm-1": 129, "speed_km_per_s": 8.1, "lifetime_ps": 80, "percent_of_heat": 1.4}, {"branch": 3, "at": "q = (2/17, 1/17, 0)", "equivalent_wavevectors": 8, "frequency_cm-1": 116, "speed_km_per_s": 8.0, "lifetime_ps": 140, "percent_of_heat": 1.2}, {"branch": 1, "at": "q = (2/17, 1/17, 3/13)", "equivalent_wavevectors": 16, "frequency_cm-1": 108, "speed_km_per_s": 4.5, "lifetime_ps": 210, "percent_of_heat": 1.0}, {"branch": 3, "at": "q = (2/17, 0, 1/13)", "equivalent_wavevectors": 8, "frequency_cm-1": 123, "speed_km_per_s": 8.7, "lifetime_ps": 90, "percent_of_heat": 0.9}, {"branch": 3, "at": "q = (1/17, 0, 2/13)", "equivalent_wavevectors": 8, "frequency_cm-1": 113, "speed_km_per_s": 8.5, "lifetime_ps": 92, "percent_of_heat": 0.9}], "heat_capacity_weighted_anharmonic_linewidth_percent_of_frequency": 0.29, "cubic_forces_at_classical_thermal_displacements_percent_of_harmonic": 15, "four_phonon_percent_of_heat_carrying_phonons_scattering": 12, "tunnelling_percent_of_conductivity": 0}, "structure": {"cell": {"a": 3.293, "c": 4.661}, "sites": [["B", "2g", 0, 0.5, 0.2624], ["As", "1a", 0, 0, 0], ["P", "1c", 0.5, 0.5, 0.5]], "relaxed_in": "r²SCAN", "starting_structure": "a calculated one from the Alexandria database"}, "ground_state": {"method": "r²SCAN", "program": "dft", "energy_above_hull_meV_per_atom": 29, "magnetic_order": "none"}, "notes_on_the_results": {"notes": ["The conductivity would be 15% higher without four-phonon scattering, and 3% lower in the relaxation-time approximation.", "Our own correction for the longest sound waves, which phono3py's mesh samples poorly, gives 5% of the conductivity.", "By the fitted force constants, the lowest optical mode at Γ is 260 cm⁻¹, moving the atoms mostly perpendicular to c, with 52% of its kinetic energy on P, 32% on As and 16% on B; and the lowest mode of the waves that double the cell, at R, is 149 cm⁻¹, moving the atoms mostly perpendicular to c, with 91% of its kinetic energy on As. A mode can be low because its atoms are heavy, so these shares needn't show which atom is held most loosely.", "A separate calculation of its harmonic spectrum, by frozen waves, found no imaginary mode at its own wavevectors."]}, "run_times": {"this_property": ["Drawing of randomly displaced supercells: 1 s on 4 vCPUs (Intel Xeon).", "r²SCAN single point, 128 runs: from 5 s (16 atoms, 3×3×3 k-mesh) to 15 s (32 atoms, 18 k-points) on 4 vCPUs (AMD EPYC), summing to 22 min.", "r²SCAN single point, 4 runs (32 atoms, 48 k-points): 10 to 13 s each on 16 vCPUs (AMD EPYC), summing to 45 s.", "r²SCAN DFPT permittivity and Born charges with their ground state (4 atoms, 490 k-points, 1,690-point k-mesh for the density and further k-points of its own for the field's response): 29 s on 4 vCPUs (AMD EPYC).", "phono3py and FourPhonon, phonon Boltzmann transport with three-phonon scattering and randomly sampled four-phonon processes, after a fit of force constants to given forces (4 atoms, 3,757 three-phonon q-points): 2.1 min on 16 vCPUs (Intel Xeon).", "Together these used 2.2 vCPU-hours."]}}